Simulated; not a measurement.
{"material": "amorphous SiO₂/largely crystalline HfO₂ with an oxide layer of 75% Ta and 25% Ce", "family": "dipole layers between amorphous silica and largely crystalline hafnia", "design": {"dopant": "Ce", "codopant": "Ta", "share": 75}, "added_cations_1e14_per_cm2": {"Ce": 1.81, "Ta": 5.44}, "method": "Learned potentials made this structure. NEP89 quenched the two films, and PET-MAD relaxed them, and then, with every mass set to 25 u, melted the middle of the stack at 5000 K, held it at 3200 K for 4.5 ps, cooled it to 1400 K in 9 ps and then to 100 K, and relaxed it. r²SCAN at 500 eV (PAW, Γ point, dipole correction) then relaxed it for up to 12 steps, towards 0.12 eV/Å. Atoms tagged 0 stayed where the potentials put them, and those tagged 2 moved as one body. The undoped stacks' and crystalline oxides' values were calculated beforehand in the DFT code, with the same PAW files. A threshold shift is the vacuum step of a blank, which is the same stack with a layer of HfO₂, less this stack's.", "check_against_measurements": "This method missed its check: for six elements, differences between mean shifts were 0.32 V off, where 0.25 was allowed and predicting no change gives 0.44. That supports a large change's direction, and not its size. The other quantities are unchecked. No measured shift was compared for Ce.", "limits": "There is no silicon channel, gate metal or fixed charge, and the layer was put at the interface by hand. The potentials have no explicit long-range electrostatics. PET-MAD's energies favour large dipoles more than r²SCAN's do, so it probably exaggerates differences between layers. The slab's free faces can set its gap. The melt's height is fixed by an assumed volume for each oxide, which the added thickness mostly repeats.", "note": "This is one small glass. Its step scatters from glass to glass by 0.6 to 1.2 V, depending on the layer, so only the mean of many is a prediction. A state's shares are as the DFT code divides it among the atoms, and another division would give other shares.", "zero_of_the_shifts": "The blank only adds HfO₂ to HfO₂, which should shift nothing, yet its vacuum step lies 0.26 ± 0.05 V from that of the stack with no layer, for an unknown cause. So the zero of these shifts is unsure by about that much, and those from the blank were mostly more negative than the measured ones.", "threshold_shift_of_all_cells_V": {"mean": -0.377, "standard_error": 0.063, "cells": 125, "mean_from_the_stack_with_no_layer": -0.113}, "r2SCAN": {"vacuum_step_hafnia_less_silica_eV": -1.918, "slab_gap_eV": 1.8, "highest_filled_state_shares": {"O": 0.93, "Si": 0.01, "Hf": 0.02, "Ta": 0.01, "Ce": 0.04}, "lowest_empty_state_shares": {"O": 0.04, "Si": 0.0, "Hf": 0.0, "Ta": 0.0, "Ce": 0.95}, "threshold_shift_V": 0.228, "largest_force_left_eV_per_angstrom": 0.055, "dopants": {"Ce": {"effective_coordination_number": 5.07, "oxygen_bond_angstrom": 2.204, "share_of_its_oxygens_on_Si": 0.27, "share_of_its_oxygens_on_Hf": 0.73}, "Ta": {"effective_coordination_number": 4.99, "oxygen_bond_angstrom": 1.932, "share_of_its_oxygens_on_Si": 0.33, "share_of_its_oxygens_on_Hf": 0.42}}, "Si_O_Si_bridges": 42, "oxygens_on_one_Si": 12, "O_O_bonds": 0}, "structure_from_the_learned_potentials": {"cell_angstrom": [10.5, 10.5, 30.0], "elements": "O O O O O O O O O Si O O Si Si O Si Si Si O O O O O O O Si O O O O O Si O O O O O O O O O O Si Si Si O Si O O O Si O O O Si Si O O Si Si Si O Si O Si Si O O Si O Si Si O Hf O O O O O O O Hf Hf O O O Hf Hf O Hf O O O Hf Hf O Hf O O O Hf O O O O O O Hf O O O O Hf O O Hf O Hf Hf O O O O Hf O Hf O O O O O Hf O Hf Hf O Hf Hf O Hf O Hf O O O Ta Ta Ta O O O Ta O O O O O O O O O Ta O O O O Ce Ce Ta O O", "tags": "100100010010101110101101110110001101111000110010000000101110111110110000222121121221112121122211111112121211212221111122122112111222221221222122111111111111111111111111111", "positions_angstrom": [[1.537, 2.591, 10.009], [7.977, 2.748, 7.092], [0.426, 9.484, 7.674], [3.348, 0.096, 12.788], [2.584, 2.646, 5.965], [4.185, 0.449, 6.426], [9.515, 9.741, 5.488], [1.827, 5.529, 10.263], [2.039, 4.202, 7.991], [7.746, 1.691, 8.288], [8.422, 0.815, 12.017], [6.371, 1.012, 7.831], [2.923, 2.01, 9.34], [0.568, 9.525, 6.048], [6.36, 6.08, 12.083], [5.067, 4.325, 9.432], [2.232, 5.163, 11.811], [9.56, 9.828, 8.462], [6.734, 10.241, 10.297], [1.297, 8.131, 5.551], [8.408, 6.156, 10.409], [3.536, 0.945, 10.379], [8.597, 4.931, 5.851], [4.04, 0.461, 18.437], [7.507, 2.134, 9.848], [1.018, 2.487, 11.532], [0.085, 3.268, 6.463], [6.42, 7.683, 9.989], [5.079, 4.068, 11.043], [8.351, 9.051, 7.707], [9.152, 0.88, 8.292], [5.559, 10.349, 7.084], [2.196, 3.529, 12.17], [10.337, 8.896, 12.48], [2.138, 6.81, 7.726], [4.444, 9.048, 10.862], [9.875, 9.56, 10.019], [5.966, 1.591, 12.085], [10.18, 2.986, 12.274], [9.245, 4.48, 8.435], [2.243, 1.184, 8.117], [7.773, 6.522, 7.802], [7.276, 7.048, 11.193], [6.376, 7.542, 15.996], [9.147, 3.828, 6.926], [1.614, 5.299, 5.668], [5.119, 5.114, 12.274], [8.038, 7.598, 5.465], [1.598, 0.23, 5.715], [6.657, 4.666, 9.061], [1.607, 3.85, 6.473], [4.051, 5.562, 8.984], [10.165, 6.702, 6.831], [6.602, 9.758, 5.944], [7.126, 1.106, 11.087], [1.216, 6.734, 6.391], [0.681, 0.849, 11.772], [10.256, 4.344, 14.857], [5.686, 9.108, 9.843], [2.69, 1.112, 6.548], [5.634, 5.069, 15.163], [3.66, 5.805, 12.223], [0.407, 9.755, 11.269], [7.716, 8.169, 15.336], [3.285, 10.09, 11.269], [8.066, 5.465, 8.982], [4.215, 2.979, 8.939], [1.908, 9.327, 10.845], [8.619, 6.443, 6.429], [5.19, 9.317, 8.316], [2.451, 5.576, 8.739], [8.099, 9.102, 6.095], [5.531, 4.047, 22.718], [4.062, 7.548, 24.105], [2.766, 2.301, 24.48], [6.863, 5.786, 20.777], [5.208, 9.297, 24.53], [9.906, 3.639, 19.517], [9.534, 5.209, 17.267], [8.061, 4.049, 22.528], [6.93, 4.086, 18.797], [6.648, 5.797, 23.008], [1.397, 2.301, 23.005], [1.879, 5.776, 20.865], [1.839, 4.484, 18.568], [7.762, 8.184, 12.231], [1.399, 9.299, 23.003], [2.787, 7.634, 20.372], [10.46, 2.297, 24.532], [0.173, 9.333, 19.133], [4.131, 2.198, 20.475], [2.767, 9.302, 24.478], [2.765, 5.804, 24.479], [4.061, 0.548, 24.108], [0.223, 2.118, 18.472], [1.605, 2.326, 20.775], [2.785, 3.964, 20.353], [1.687, 5.722, 15.897], [6.827, 9.317, 20.881], [4.598, 4.53, 19.624], [2.699, 4.082, 16.601], [2.812, 7.549, 22.52], [1.538, 9.287, 20.862], [5.206, 5.797, 24.53], [7.169, 2.365, 20.868], [8.016, 5.8, 24.484], [1.655, 2.302, 17.073], [2.878, 0.543, 20.312], [0.281, 4.05, 22.718], [4.006, 9.32, 20.454], [0.282, 7.55, 22.717], [10.46, 9.299, 24.53], [9.312, 7.549, 24.11], [6.889, 7.587, 19.061], [3.082, 2.715, 15.099], [8.219, 4.132, 20.414], [9.268, 2.455, 17.077], [0.141, 5.855, 18.831], [4.06, 4.047, 24.108], [8.062, 0.549, 22.526], [9.351, 9.291, 20.694], [8.018, 2.301, 24.485], [8.063, 7.548, 22.526], [5.472, 2.496, 19.034], [9.438, 5.853, 20.501], [6.649, 2.3, 23.01], [4.366, 7.037, 19.186], [1.493, 0.442, 18.897], [4.224, 2.832, 17.573], [2.811, 0.55, 22.522], [5.534, 0.55, 22.718], [9.314, 0.548, 24.109], [0.283, 0.549, 22.714], [1.397, 5.801, 23.004], [3.362, 1.13, 16.562], [5.208, 2.298, 24.535], [6.65, 9.299, 23.008], [7.97, 0.45, 20.436], [5.536, 7.548, 22.717], [9.312, 4.048, 24.112], [8.017, 9.302, 24.483], [8.318, 7.597, 20.426], [2.809, 4.05, 22.524], [10.459, 5.8, 24.533], [0.246, 8.07, 14.942], [8.863, 8.334, 13.759], [5.894, 5.887, 18.935], [9.498, 1.521, 13.444], [9.156, 6.462, 13.891], [1.472, 7.577, 18.877], [6.626, 0.764, 18.923], [0.455, 6.085, 14.521], [4.384, 4.951, 16.133], [5.28, 4.312, 13.695], [9.157, 10.172, 14.393], [4.881, 0.901, 15.285], [2.303, 10.043, 15.896], [1.222, 5.904, 12.841], [5.528, 8.702, 16.723], [8.439, 2.526, 14.489], [5.763, 6.646, 14.766], [8.826, 3.89, 16.021], [0.546, 1.174, 14.551], [9.531, 7.638, 18.745], [9.499, 0.746, 19.253], [6.389, 6.3, 17.137], [5.454, 9.293, 18.771], [4.415, 1.833, 13.54], [0.5, 9.963, 15.47], [10.317, 9.959, 17.144], [7.009, 4.348, 15.67]]}, "structure_after_r2SCAN": {"cell_angstrom": [10.5, 10.5, 30.0], "elements": "O O O O O O O O O Si O O Si Si O Si Si Si O O O O O O O Si O O O O O Si O O O O O O O O O O Si Si Si O Si O O O Si O O O Si Si O O Si Si Si O Si O Si Si O O Si O Si Si O Hf O O O O O O O Hf Hf O O O Hf Hf O Hf O O O Hf Hf O Hf O O O Hf O O O O O O Hf O O O O Hf O O Hf O Hf Hf O O O O Hf O Hf O O O O O Hf O Hf Hf O Hf Hf O Hf O Hf O O O Ta Ta Ta O O O Ta O O O O O O O O O Ta O O O O Ce Ce Ta O O", "tags": "100100010010101110101101110110001101111000110010000000101110111110110000222121121221112121122211111112121211212221111122122112111222221221222122111111111111111111111111111", "positions_angstrom": [[1.573, 2.66, 9.98], [7.977, 2.748, 7.092], [0.426, 9.484, 7.674], [3.342, 0.169, 12.808], [2.584, 2.646, 5.965], [4.185, 0.449, 6.426], [9.515, 9.741, 5.488], [1.799, 5.589, 10.244], [2.039, 4.202, 7.991], [7.746, 1.691, 8.288], [8.389, 0.921, 12.01], [6.371, 1.012, 7.831], [2.937, 2.03, 9.322], [0.568, 9.525, 6.048], [6.357, 6.13, 12.029], [5.07, 4.328, 9.417], [2.198, 5.275, 11.796], [9.56, 9.828, 8.462], [6.714, 10.292, 10.309], [1.297, 8.131, 5.551], [8.421, 6.179, 10.396], [3.54, 0.988, 10.387], [8.597, 4.931, 5.851], [4.07, 0.917, 18.391], [7.491, 2.174, 9.829], [0.999, 2.594, 11.478], [0.085, 3.268, 6.463], [6.437, 7.736, 9.973], [5.048, 4.101, 11.033], [8.351, 9.051, 7.707], [9.152, 0.88, 8.292], [5.559, 10.349, 7.084], [2.144, 3.645, 12.156], [10.325, 9.044, 12.5], [2.138, 6.81, 7.726], [4.443, 9.094, 10.882], [9.879, 9.591, 10.023], [5.935, 1.676, 12.067], [10.135, 3.12, 12.152], [9.245, 4.48, 8.435], [2.243, 1.184, 8.117], [7.773, 6.522, 7.802], [7.298, 7.09, 11.162], [6.226, 7.833, 15.836], [9.147, 3.828, 6.926], [1.614, 5.299, 5.668], [5.103, 5.188, 12.221], [8.038, 7.598, 5.465], [1.598, 0.23, 5.715], [6.657, 4.666, 9.061], [1.607, 3.85, 6.473], [4.051, 5.562, 8.984], [10.165, 6.702, 6.831], [6.602, 9.758, 5.944], [7.09, 1.172, 11.077], [1.216, 6.734, 6.391], [0.654, 0.964, 11.723], [10.459, 4.542, 14.867], [5.678, 9.148, 9.851], [2.69, 1.112, 6.548], [5.628, 5.297, 15.07], [3.648, 5.885, 12.18], [0.404, 9.86, 11.261], [7.577, 8.474, 15.221], [3.292, 10.145, 11.293], [8.066, 5.465, 8.982], [4.236, 2.98, 8.916], [1.903, 9.404, 10.876], [8.619, 6.443, 6.429], [5.19, 9.317, 8.316], [2.451, 5.576, 8.739], [8.099, 9.102, 6.095], [5.395, 4.491, 22.553], [3.925, 7.992, 23.94], [2.63, 2.745, 24.315], [6.717, 6.226, 20.627], [5.072, 9.741, 24.366], [9.82, 4.198, 19.423], [9.569, 5.672, 17.08], [7.925, 4.493, 22.363], [6.821, 4.495, 18.657], [6.512, 6.241, 22.844], [1.261, 2.745, 22.84], [1.749, 6.199, 20.682], [1.705, 4.774, 18.44], [7.807, 8.222, 12.194], [1.262, 9.743, 22.838], [2.693, 8.056, 20.202], [10.323, 2.741, 24.367], [0.095, 9.777, 19.0], [4.038, 2.617, 20.404], [2.63, 9.746, 24.313], [2.629, 6.248, 24.314], [3.925, 0.992, 23.943], [0.292, 2.65, 18.497], [1.474, 2.748, 20.538], [2.707, 4.385, 20.201], [1.798, 6.162, 15.813], [6.726, 9.767, 20.704], [4.502, 4.923, 19.494], [2.624, 4.398, 16.442], [2.675, 7.993, 22.356], [1.444, 9.733, 20.714], [5.07, 6.241, 24.365], [7.022, 2.8, 20.714], [7.88, 6.244, 24.319], [1.493, 2.681, 16.907], [2.833, 0.934, 20.171], [0.145, 4.494, 22.554], [3.924, 9.711, 20.281], [0.146, 7.994, 22.552], [10.324, 9.743, 24.366], [9.176, 7.993, 23.946], [6.8, 7.992, 18.865], [3.026, 2.976, 15.02], [8.089, 4.583, 20.264], [9.235, 2.939, 17.126], [0.037, 6.27, 18.748], [3.924, 4.491, 23.944], [7.925, 0.993, 22.361], [9.232, 9.743, 20.524], [7.881, 2.745, 24.32], [7.927, 7.992, 22.361], [5.367, 2.862, 18.922], [9.277, 6.318, 20.406], [6.512, 2.744, 22.845], [4.266, 7.437, 19.037], [1.517, 0.834, 18.685], [4.014, 3.209, 17.554], [2.675, 0.994, 22.357], [5.397, 0.994, 22.553], [9.178, 0.992, 23.944], [0.146, 0.993, 22.549], [1.26, 6.245, 22.84], [3.179, 1.461, 16.551], [5.072, 2.742, 24.37], [6.513, 9.743, 22.843], [7.905, 0.91, 20.27], [5.399, 7.992, 22.552], [9.175, 4.492, 23.947], [7.881, 9.746, 24.318], [8.195, 8.053, 20.265], [2.672, 4.494, 22.359], [10.322, 6.244, 24.368], [0.191, 8.323, 14.942], [8.839, 8.511, 13.747], [5.784, 6.279, 18.787], [9.466, 1.72, 13.391], [9.125, 6.638, 14.022], [1.396, 8.02, 18.725], [6.616, 1.178, 18.737], [0.493, 6.328, 14.5], [4.382, 5.169, 16.042], [5.281, 4.439, 13.663], [9.111, 10.392, 14.349], [4.755, 1.143, 15.364], [2.194, 10.299, 15.967], [1.206, 6.085, 12.792], [5.352, 8.979, 16.558], [8.503, 2.813, 14.459], [5.682, 6.873, 14.623], [8.872, 4.24, 15.923], [0.546, 1.376, 14.438], [9.461, 8.059, 18.642], [9.561, 1.288, 19.288], [6.292, 6.632, 16.996], [5.408, 9.694, 18.584], [4.374, 1.95, 13.53], [0.42, 10.212, 15.436], [10.127, 10.322, 17.065], [7.035, 4.664, 15.592]]}, "run_times": ["melt and quench of 2 cells with the learned potential PET-MAD, 64 runs (171 atoms): 2,213 to 5,624 s each on 4 vCPUs (AMD EPYC, Intel Xeon).", "r²SCAN relaxation, 128 runs (171 atoms): 453 to 12,162 s each on 16 vCPUs (AMD EPYC, Intel Xeon).", "HSE06 single point, 4 runs (171 atoms): 829 to 1,451 s each on 16 vCPUs (Intel Xeon)."]}